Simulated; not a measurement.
{"film": "hydrogenated amorphous silicon carbonitride (SiCN:H) with 39% H", "gas": "H₂S", "bond": "Si–CH₃", "reaction": "Si–CH₃ + H₂S → Si–SH + CH₄", "method": "Plane-wave PAW DFT in VASP 6.6.1, at Γ, in fixed periodic cells with one molecule and no spin. The learned potential PET-MAD, with D3(BJ), proposed paths from each bond's roomiest sides, chose the bonds that DFT repeats, and chose the optimiser's steps. r²SCAN+rVV10 converged every minimum and saddle on its own forces at 400 eV, and relaxed down both sides of each saddle. Vibrations, and the energies that an outcome or a doubt quotes, are also at those settings. The other energies are single points at those structures, at 600 eV and with harder PAW datasets for most non-metals, in r²SCAN+rVV10, r²SCAN, rev-vdW-DF2 and PBE0-D3(BJ), of which the last three may prefer other structures. The top and the products were also tried as a triplet and with opposed spins, in r²SCAN+rVV10.", "cells": "The film is modelled by 5 periodic cells, with no surface, which were chosen from 12 for a low energy and a wide gap. Each was built from chosen groups, with no dangling bond, by Wooten, Winer and Weaire's bond switching on our own rough springs, at a chosen 1.9 g/cm³, so its chemistry is assumed, and a deposited film has more defects. The learned potential PET-MAD-S 1.6 then relaxed each, with or without a brief anneal, and kept whichever of 50 or more local disturbances lowered it, and r²SCAN+rVV10 relaxed it to zero stress. This record uses 5 of them, with their atoms relaxed again in VASP.", "atoms_in_a_cell": {"Si": 36, "N": 22, "C": 28, "H": 54}, "check_against_measurements": "These reactions missed our check against the literature, which is thin, and covers only H₂O and H₂ at Si–O, Ge–O, Si–Si and Si–N. With zero-point energies, r²SCAN+rVV10's lowest energies of reaction were 0.5 to 1.6 eV under four measured enthalpies, in silica, a sodium silicate and amorphous silicon, with one sign right. That mean error of 1.1 eV, or 530% of their size, misses both our first mark of 35% and the looser 0.3 eV that replaced it. Looking afterwards, we found each measured value between our lowest and typical ones, so these quickly made cells' most strained bonds are probably weaker than those that such measurements see. Only two of three measured orders were right, as H₂ came out harder to free from silicon than from its nitride. Two barriers met their mark of 25% on average, which says little: H₂'s release from silicon was 36% too high, and SiO₂'s typical barrier for H₂O matched a value that a model only extrapolates from the growth of cracks.", "known_errors": "In 14 such reactions of small molecules, all four functionals put the top too low against CCSD(T), by 0.16 to 0.23 eV on average (12 to 18%). So their agreement doesn't bound the error, and a rate may be 10³ to 10⁴ times too high at 25 °C, though tunnelling would raise the true one. Their energies of reaction were 0.03 to 0.05 eV off (4 to 8%). At 26 bonds in films, none of them a sulphide or selenide, our second DFT code agreed in r²SCAN+rVV10 to about 0.01 eV (1 to 2%). So did a 2×2×2 mesh, but for In₂O₃ and silicon's Si–Si, where it was 0.05 to 0.08 eV higher (3 to 13%). The search can miss the molecule's lowest pose near a bond, which leaves a barrier too low. The rest is by the learned potential. In a cell twice as wide, tops moved by 0.05 eV on average (3%) and products by 0.08 eV (13%), mostly down. The choice of random bonds leaves a typical value unsure by about 0.2 eV (11% of a top, and 27% of an energy of reaction), and a lowest value depends on these cells' few most strained bonds. In eight cases of silicon's compounds with no metal, a search with twice the effort moved no lowest or median top or energy of reaction by over 0.07 eV (7% of their mean size).", "definitions": "The molecule H–Y splits across one of the film's bonds M–X, to give M–Y and X–H. Here M is Si, X is C, and Y is the molecule's S. Energies over the free gas include the strain of making room in a cell of fixed volume, which a surface would spare, and which can outweigh the bonds' own energies in a dense film or for a large molecule. The molecule reacts alone, inside the film. A second molecule, a surface, a charge or a radical can lower the barrier greatly. Other reactions, as where H goes to an atom that isn't bonded to M, weren't searched, and may be easier or end lower. These products too may lie lower once they have moved further apart. The top is the path's highest saddle, and the barrier counts from the lowest minimum found before it, which is usually the intact molecule near the bond or bound to M. Its way through the film to that minimum isn't included, and may be the slower step. The potential also proposed other forms of the molecule and of the products near the path's two ends, and the ways between those and the path weren't followed. The energy of reaction is that of the products' lowest form found, with the molecule that leaves taken to the gas. Where the film relaxed lower once the gas was taken away, energies count from that. Rates are for one bond, by harmonic transition-state theory, with no tunnelling or back reaction. Only the molecule, M, X and X's own H vibrate, none more softly than 60 cm⁻¹. A prefactor goes with the barrier as given, and so holds the zero-point term. The rate at 1 bar is the rate once there times the chance that a molecule is there, in equilibrium with an ideal gas, and free energies have each gas at 1 bar. The film needn't last at these temperatures.", "search": "The cells have 20 such bonds. The potential searched 20 at random. At the random ones it found a saddle at 19 and no path at 1. Those counts aren't DFT's.", "summary_eV": {"the lowest top over the free gas": {"r²SCAN+rVV10": 1.3, "r²SCAN": 1.63, "rev-vdW-DF2": 1.25, "PBE0-D3(BJ)": 1.32, "note": "The path's stretches weren't all joined by saddles' own descents, so it may have a further hump."}, "the barrier at the bond with the lowest top": {"r²SCAN+rVV10": 1.6, "r²SCAN": 1.61, "rev-vdW-DF2": 1.54, "PBE0-D3(BJ)": 1.67, "note": "The path's stretches weren't all joined by saddles' own descents, so it may have a further hump."}, "the lowest energy of reaction": {"r²SCAN+rVV10": -1.04, "r²SCAN": -1.0, "rev-vdW-DF2": -1.03, "PBE0-D3(BJ)": -1.07}, "a typical top over the free gas": {"r²SCAN+rVV10": 2.02, "r²SCAN": 2.35, "rev-vdW-DF2": 1.96, "PBE0-D3(BJ)": 1.97, "note": "It's over 3 bonds."}, "a typical barrier": {"r²SCAN+rVV10": 2.35, "r²SCAN": 2.38, "rev-vdW-DF2": 2.26, "PBE0-D3(BJ)": 2.36, "note": "It's over 3 bonds."}, "a typical energy of reaction": {"r²SCAN+rVV10": -0.84, "r²SCAN": -0.8, "rev-vdW-DF2": -0.82, "PBE0-D3(BJ)": -0.88, "note": "It's over 3 bonds."}}, "methods_agree_on": {"the sign of the lowest energy of reaction": true, "the sign of a typical energy of reaction": true, "the order of the bonds' tops": false, "the order of their energies of reaction": true}, "bonds": [{"cell": 1, "atoms_M_and_X": [10, 85], "chosen_for": "being typical", "outcome": "The path has one saddle.", "over_the_free_gas_and_the_bare_film_eV": {"before the top": {"r²SCAN+rVV10": -0.46, "r²SCAN": -0.19, "rev-vdW-DF2": -0.48, "PBE0-D3(BJ)": -0.49}, "top": {"r²SCAN+rVV10": 2.05, "r²SCAN": 2.37, "rev-vdW-DF2": 1.97, "PBE0-D3(BJ)": 2.02}, "products": {"r²SCAN+rVV10": -0.85, "r²SCAN": -0.8, "rev-vdW-DF2": -0.83, "PBE0-D3(BJ)": -0.88}}, "barrier_eV": {"r²SCAN+rVV10": 2.52, "r²SCAN": 2.56, "rev-vdW-DF2": 2.45, "PBE0-D3(BJ)": 2.52}, "r²SCAN+rVV10": {"zero-point_energies_to_add_eV": {"before the top": 0.03, "top": 0.03, "products": 0.08}, "top's_imaginary_wavenumber_with_the_rest_of_the_film_held_per_cm": 339, "bare_film": {"M's_neighbours_Å": "H 1.50, N 1.73, N 1.74, C 1.85", "X's_neighbours_Å": "H 1.09, H 1.09, H 1.10, Si 1.85", "angles_at_X_from_M_degrees": [110, 111, 111], "distances_Å": {"M–X": 1.85}, "Bader_charges": {"M": 2.93, "X": -0.78}, "gap_at_Γ_eV": {"r²SCAN+rVV10": 3.94, "PBE0-D3(BJ)": 5.49}}, "before the top": {"distances_Å": {"M–X": 1.85, "M–Y": 4.38, "Y–H": 1.35, "X–H": 3.38}, "Bader_charges": {"M": 2.93, "X": -0.76, "Y": 0.02, "H": 0.0}, "Y's_neighbours_Å": "H 1.34, H 1.35", "gap_at_Γ_eV": {"r²SCAN+rVV10": 3.96, "PBE0-D3(BJ)": 5.55}}, "top": {"distances_Å": {"M–X": 2.23, "M–Y": 2.95, "Y–H": 2.02, "X–H": 1.21}, "Bader_charges": {"M": 2.88, "X": -0.45, "Y": -0.51, "H": 0.0}, "gap_at_Γ_eV": {"r²SCAN+rVV10": 3.5, "PBE0-D3(BJ)": 4.98}}, "products": {"distances_Å": {"M–Y": 2.13}, "Bader_charges": {"M": 2.89, "Y": -0.72}, "Y's_neighbours_Å": "H 1.36, Si 2.13", "gap_at_Γ_eV": {"r²SCAN+rVV10": 3.97, "PBE0-D3(BJ)": 5.53}}, "atoms_about_M_at_the_top_Å": "Si(M) 0.00 0.00 0.00; H -0.63 -0.25 1.30; N 0.88 1.45 0.06; N 0.93 -1.43 -0.29; H(H) -1.32 0.16 -1.15; C(X) -0.62 0.13 -2.13; H 0.46 0.24 -2.21; H -1.11 -1.98 0.78; Si 1.94 -1.77 1.17; H -0.95 -0.80 -2.60; C 1.90 -0.23 2.16; Si 2.18 1.39 1.29; S(Y) -2.91 0.48 0.07; H -1.08 1.02 -2.57; H -2.91 -0.63 0.82; H -1.66 2.76 1.36; H -3.01 3.11 -0.09; H 0.46 -0.43 -4.67", "rates": {"25 °C": {"log10_prefactor_per_s": 11.3, "log10_rate_once_there_per_s": -31.2, "log10_rate_at_1_bar_per_s": -31.3, "its_range_over_the_methods": [-35.5, -30.1], "free_energy_of_reaction_eV": -0.71}, "400 °C": {"log10_prefactor_per_s": 11.1, "log10_rate_once_there_per_s": -7.7, "log10_rate_at_1_bar_per_s": -10.4, "its_range_over_the_methods": [-12.7, -9.8], "free_energy_of_reaction_eV": -0.62}, "900 °C": {"log10_prefactor_per_s": 11.1, "log10_rate_once_there_per_s": 0.3, "log10_rate_at_1_bar_per_s": -3.4, "its_range_over_the_methods": [-4.8, -3.1], "free_energy_of_reaction_eV": -0.48}}}}, {"cell": 2, "atoms_M_and_X": [26, 84], "chosen_for": "being typical", "outcome": "The path has 2 saddles.", "over_the_free_gas_and_the_bare_film_eV": {"before the top": {"r²SCAN+rVV10": -0.32, "r²SCAN": 0.01, "rev-vdW-DF2": -0.25, "PBE0-D3(BJ)": -0.38}, "top": {"r²SCAN+rVV10": 1.97, "r²SCAN": 2.31, "rev-vdW-DF2": 1.88, "PBE0-D3(BJ)": 1.97}, "products": {"r²SCAN+rVV10": -0.85, "r²SCAN": -0.81, "rev-vdW-DF2": -0.82, "PBE0-D3(BJ)": -0.87}}, "barrier_eV": {"r²SCAN+rVV10": 2.29, "r²SCAN": 2.3, "rev-vdW-DF2": 2.13, "PBE0-D3(BJ)": 2.35}, "r²SCAN+rVV10": {"zero-point_energies_to_add_eV": {"before the top": 0.08, "top": 0.04, "products": 0.07}, "top's_imaginary_wavenumber_with_the_rest_of_the_film_held_per_cm": 29, "each_step's_start,_saddle_and_end_over_the_path's_start,_at_the_search's_settings,_eV": [[0.0, 2.3, 1.62], [1.62, 1.95, -0.74]], "bare_film": {"M's_neighbours_Å": "H 1.49, C 1.87, C 1.87, C 1.92", "X's_neighbours_Å": "H 1.09, H 1.09, H 1.10, Si 1.87", "angles_at_X_from_M_degrees": [105, 113, 114], "distances_Å": {"M–X": 1.87}, "Bader_charges": {"M": 2.74, "X": -0.72}, "gap_at_Γ_eV": {"r²SCAN+rVV10": 3.89, "PBE0-D3(BJ)": 5.46}}, "before the top": {"distances_Å": {"M–X": 1.88, "M–Y": 4.01, "Y–H": 1.34, "X–H": 2.62}, "Bader_charges": {"M": 2.74, "X": -0.7, "Y": 0.0, "H": -0.06}, "Y's_neighbours_Å": "H 1.34, H 1.36", "gap_at_Γ_eV": {"r²SCAN+rVV10": 3.89, "PBE0-D3(BJ)": 5.47}}, "top": {"distances_Å": {"M–X": 2.47, "M–Y": 3.86, "Y–H": 2.33, "X–H": 1.13}, "Bader_charges": {"M": 2.59, "X": -0.29, "Y": -0.6, "H": 0.17}, "gap_at_Γ_eV": {"r²SCAN+rVV10": 1.91, "PBE0-D3(BJ)": 3.37}}, "products": {"distances_Å": {"M–Y": 2.16}, "Bader_charges": {"M": 2.69, "Y": -0.67}, "Y's_neighbours_Å": "H 1.34, Si 2.16", "gap_at_Γ_eV": {"r²SCAN+rVV10": 3.91, "PBE0-D3(BJ)": 5.47}}, "atoms_about_M_at_the_top_Å": "Si(M) 0.00 0.00 0.00; H -0.87 -0.73 0.94; C 0.33 -0.67 -1.67; C 0.13 1.83 0.13; H 2.17 -0.43 0.30; H(H) 0.98 -1.13 1.70; H 0.47 -1.76 -1.65; C(X) 1.90 -1.20 1.04; N -2.13 0.64 -1.53; Si -1.59 2.13 -0.76; H 1.88 -2.17 0.54; H -1.85 0.31 2.29; Si -1.15 -0.17 -2.73; H 2.69 -1.15 1.79; H 1.74 1.27 3.05; H 3.62 0.98 0.89; S(Y) -0.49 -1.79 3.39; H -0.43 -0.53 3.85; H 1.62 -0.85 4.57; H -0.05 -4.10 3.15; H -2.57 -2.74 5.30", "rates": {"25 °C": {"log10_prefactor_per_s": 13.7, "log10_rate_once_there_per_s": -25.0, "log10_rate_at_1_bar_per_s": -28.6, "its_range_over_the_methods": [-34.3, -27.0], "free_energy_of_reaction_eV": -0.73}, "400 °C": {"log10_prefactor_per_s": 13.7, "log10_rate_once_there_per_s": -3.4, "log10_rate_at_1_bar_per_s": -9.3, "its_range_over_the_methods": [-11.8, -8.6], "free_energy_of_reaction_eV": -0.67}, "900 °C": {"log10_prefactor_per_s": 13.7, "log10_rate_once_there_per_s": 3.9, "log10_rate_at_1_bar_per_s": -2.5, "its_range_over_the_methods": [-4.0, -2.1], "free_energy_of_reaction_eV": -0.58}}}}, {"cell": 2, "atoms_M_and_X": [29, 83], "chosen_for": "a low top", "outcome": "The path has one saddle. The barrier counts from another minimum of the molecule's, which lies 0.40 eV under the path's start.", "over_the_free_gas_and_the_bare_film_eV": {"before the top": {"r²SCAN+rVV10": -0.4, "r²SCAN": -0.1, "rev-vdW-DF2": -0.38, "PBE0-D3(BJ)": -0.44}, "top": {"r²SCAN+rVV10": 1.56, "r²SCAN": 1.9, "rev-vdW-DF2": 1.49, "PBE0-D3(BJ)": 1.54}, "products": {"r²SCAN+rVV10": -0.85, "r²SCAN": -0.81, "rev-vdW-DF2": -0.85, "PBE0-D3(BJ)": -0.88}}, "barrier_eV": {"r²SCAN+rVV10": 1.97, "r²SCAN": 2.0, "rev-vdW-DF2": 1.87, "PBE0-D3(BJ)": 1.97}, "r²SCAN+rVV10": {"zero-point_energies_to_add_eV": {"before the top": 0.05, "top": 0.03, "products": 0.08}, "top's_imaginary_wavenumber_with_the_rest_of_the_film_held_per_cm": 210, "bare_film": {"M's_neighbours_Å": "N 1.75, C 1.87, C 1.88, C 1.91", "X's_neighbours_Å": "H 1.09, H 1.09, H 1.10, Si 1.88", "angles_at_X_from_M_degrees": [106, 112, 116], "distances_Å": {"M–X": 1.88}, "Bader_charges": {"M": 2.85, "X": -0.73}, "gap_at_Γ_eV": {"r²SCAN+rVV10": 3.89, "PBE0-D3(BJ)": 5.46}}, "before the top": {"distances_Å": {"M–X": 1.88, "M–Y": 5.58, "Y–H": 1.34, "X–H": 3.0}, "Bader_charges": {"M": 2.85, "X": -0.74, "Y": 0.09, "H": -0.04}, "Y's_neighbours_Å": "H 1.34, H 1.34", "gap_at_Γ_eV": {"r²SCAN+rVV10": 3.84, "PBE0-D3(BJ)": 5.43}}, "top": {"distances_Å": {"M–X": 2.35, "M–Y": 3.49, "Y–H": 2.06, "X–H": 1.18}, "Bader_charges": {"M": 2.76, "X": -0.41, "Y": -0.56, "H": 0.13}, "gap_at_Γ_eV": {"r²SCAN+rVV10": 2.93, "PBE0-D3(BJ)": 4.41}}, "products": {"distances_Å": {"M–Y": 2.17}, "Bader_charges": {"M": 2.8, "Y": -0.63}, "Y's_neighbours_Å": "H 1.35, Si 2.17", "gap_at_Γ_eV": {"r²SCAN+rVV10": 3.89, "PBE0-D3(BJ)": 5.46}}, "atoms_about_M_at_the_top_Å": "Si(M) 0.00 0.00 0.00; N -0.58 -1.12 -1.15; C 0.36 1.73 -0.49; C 1.38 -0.87 0.86; H(H) -1.10 0.77 1.48; C(X) -2.10 0.60 0.87; H 1.44 1.76 -0.64; H 0.18 2.33 0.41; H -2.36 -0.24 0.23; H 1.99 -0.43 -1.77; H -2.28 1.55 0.36; Si 2.23 -1.50 -0.76; Si -0.71 -0.57 -2.81; H 2.30 1.78 1.32; H -2.71 0.52 1.77; N -0.89 -1.81 2.68; S(Y) -0.14 1.74 3.02; H 0.51 2.84 2.62; H -4.20 0.06 -1.08; H 2.32 0.98 4.02; H 0.47 0.04 5.10; H -0.66 3.04 5.28", "rates": {"25 °C": {"log10_prefactor_per_s": 12.1, "log10_rate_once_there_per_s": -21.1, "log10_rate_at_1_bar_per_s": -21.8, "its_range_over_the_methods": [-27.5, -20.6], "free_energy_of_reaction_eV": -0.72}, "400 °C": {"log10_prefactor_per_s": 12.0, "log10_rate_once_there_per_s": -2.8, "log10_rate_at_1_bar_per_s": -6.5, "its_range_over_the_methods": [-9.1, -6.0], "free_energy_of_reaction_eV": -0.64}, "900 °C": {"log10_prefactor_per_s": 11.9, "log10_rate_once_there_per_s": 3.5, "log10_rate_at_1_bar_per_s": -1.1, "its_range_over_the_methods": [-2.6, -0.8], "free_energy_of_reaction_eV": -0.53}}}}, {"cell": 4, "atoms_M_and_X": [13, 83], "chosen_for": "low products", "outcome": "The path has one saddle.", "over_the_free_gas_and_the_bare_film_eV": {"before the top": {"r²SCAN+rVV10": -0.24, "r²SCAN": 0.08, "rev-vdW-DF2": -0.18, "PBE0-D3(BJ)": -0.3}, "top": {"r²SCAN+rVV10": 1.75, "r²SCAN": 2.09, "rev-vdW-DF2": 1.66, "PBE0-D3(BJ)": 1.74}, "products": {"r²SCAN+rVV10": -1.04, "r²SCAN": -1.0, "rev-vdW-DF2": -1.03, "PBE0-D3(BJ)": -1.07}}, "barrier_eV": {"r²SCAN+rVV10": 1.99, "r²SCAN": 2.01, "rev-vdW-DF2": 1.84, "PBE0-D3(BJ)": 2.04}, "r²SCAN+rVV10": {"zero-point_energies_to_add_eV": {"before the top": 0.09, "top": -0.02, "products": 0.07}, "top's_imaginary_wavenumber_with_the_rest_of_the_film_held_per_cm": 893, "bare_film": {"M's_neighbours_Å": "N 1.77, N 1.79, C 1.87, C 1.93", "X's_neighbours_Å": "H 1.08, H 1.10, H 1.10, Si 1.87", "angles_at_X_from_M_degrees": [109, 110, 114], "distances_Å": {"M–X": 1.87}, "Bader_charges": {"M": 2.9, "X": -0.7}, "gap_at_Γ_eV": {"r²SCAN+rVV10": 3.81, "PBE0-D3(BJ)": 5.39}}, "before the top": {"distances_Å": {"M–X": 1.88, "M–Y": 4.86, "Y–H": 1.34, "X–H": 2.76}, "Bader_charges": {"M": 2.9, "X": -0.73, "Y": 0.08, "H": -0.02}, "Y's_neighbours_Å": "H 1.34, H 1.35", "gap_at_Γ_eV": {"r²SCAN+rVV10": 3.79, "PBE0-D3(BJ)": 5.37}}, "top": {"distances_Å": {"M–X": 2.37, "M–Y": 3.81, "Y–H": 1.79, "X–H": 1.31}, "Bader_charges": {"M": 2.81, "X": -0.47, "Y": -0.5, "H": 0.24}, "other_bonds_changed": {"made": {"Si(M)–N": 1}}, "gap_at_Γ_eV": {"r²SCAN+rVV10": 3.29, "PBE0-D3(BJ)": 4.8}}, "products": {"distances_Å": {"M–Y": 2.18}, "Bader_charges": {"M": 2.86, "Y": -0.66}, "Y's_neighbours_Å": "H 1.34, Si 2.18", "gap_at_Γ_eV": {"r²SCAN+rVV10": 3.79, "PBE0-D3(BJ)": 5.37}}, "atoms_about_M_at_the_top_Å": "Si(M) 0.00 0.00 0.00; N 0.95 0.13 1.48; N 0.50 1.13 -1.27; C -0.99 -1.31 -0.95; N 1.73 -1.08 -0.80; H -1.66 -0.71 1.45; H(H) -1.41 1.54 1.01; C(X) -1.78 0.39 1.52; H 0.40 0.31 2.32; Si 2.18 0.61 -1.35; Si 0.53 -1.89 -1.81; H -1.54 0.68 2.54; H -2.84 0.59 1.36; H -2.25 1.89 -1.38; H -0.24 3.34 0.65; H -3.39 -0.54 0.02; S(Y) -1.52 3.33 1.07; H -3.32 2.68 -0.28; H -0.57 4.22 -1.24; H -1.03 2.52 3.75; H -0.09 5.81 1.39; H -3.45 3.62 3.27", "rates": {"25 °C": {"log10_prefactor_per_s": 14.6, "log10_rate_once_there_per_s": -19.1, "log10_rate_at_1_bar_per_s": -24.3, "its_range_over_the_methods": [-30.0, -22.8], "free_energy_of_reaction_eV": -0.92}, "400 °C": {"log10_prefactor_per_s": 13.7, "log10_rate_once_there_per_s": -1.2, "log10_rate_at_1_bar_per_s": -7.9, "its_range_over_the_methods": [-10.4, -7.2], "free_energy_of_reaction_eV": -0.85}, "900 °C": {"log10_prefactor_per_s": 13.5, "log10_rate_once_there_per_s": 4.9, "log10_rate_at_1_bar_per_s": -2.0, "its_range_over_the_methods": [-3.5, -1.7], "free_energy_of_reaction_eV": -0.75}}}}, {"cell": 4, "atoms_M_and_X": [18, 86], "chosen_for": "a low top", "outcome": "The path has 2 saddles.", "over_the_free_gas_and_the_bare_film_eV": {"before the top": {"r²SCAN+rVV10": -0.3, "r²SCAN": 0.02, "rev-vdW-DF2": -0.28, "PBE0-D3(BJ)": -0.35}, "top": {"r²SCAN+rVV10": 1.3, "r²SCAN": 1.63, "rev-vdW-DF2": 1.25, "PBE0-D3(BJ)": 1.32}, "products": {"r²SCAN+rVV10": -0.88, "r²SCAN": -0.84, "rev-vdW-DF2": -0.86, "PBE0-D3(BJ)": -0.89}}, "barrier_eV": {"r²SCAN+rVV10": 1.6, "r²SCAN": 1.61, "rev-vdW-DF2": 1.54, "PBE0-D3(BJ)": 1.67}, "r²SCAN+rVV10": {"zero-point_energies_to_add_eV": {"before the top": 0.06, "top": 0.0, "products": 0.08}, "top's_imaginary_wavenumber_with_the_rest_of_the_film_held_per_cm": 302, "each_step's_start,_saddle_and_end_over_the_path's_start,_at_the_search's_settings,_eV": [[0.0, 1.6, -0.99], [1.04, 1.33, -0.33]], "bare_film": {"M's_neighbours_Å": "N 1.74, C 1.87, C 1.88, C 1.89", "X's_neighbours_Å": "H 1.10, H 1.10, H 1.10, Si 1.87", "angles_at_X_from_M_degrees": [111, 111, 112], "distances_Å": {"M–X": 1.87}, "Bader_charges": {"M": 2.88, "X": -0.7}, "gap_at_Γ_eV": {"r²SCAN+rVV10": 3.81, "PBE0-D3(BJ)": 5.39}}, "before the top": {"distances_Å": {"M–X": 1.87, "M–Y": 4.4, "Y–H": 1.34, "X–H": 2.83}, "Bader_charges": {"M": 2.88, "X": -0.71, "Y": 0.07, "H": -0.03}, "Y's_neighbours_Å": "H 1.34, H 1.34", "gap_at_Γ_eV": {"r²SCAN+rVV10": 3.83, "PBE0-D3(BJ)": 5.41}}, "top": {"distances_Å": {"M–X": 2.22, "M–Y": 3.72, "Y–H": 1.97, "X–H": 1.22}, "Bader_charges": {"M": 2.81, "X": -0.5, "Y": -0.53, "H": 0.24}, "gap_at_Γ_eV": {"r²SCAN+rVV10": 3.58, "PBE0-D3(BJ)": 5.08}}, "products": {"distances_Å": {"M–Y": 2.18}, "Bader_charges": {"M": 2.83, "Y": -0.67}, "Y's_neighbours_Å": "H 1.34, Si 2.18", "gap_at_Γ_eV": {"r²SCAN+rVV10": 3.81, "PBE0-D3(BJ)": 5.39}}, "atoms_about_M_at_the_top_Å": "Si(M) 0.00 0.00 0.00; N -0.90 0.55 1.32; C 1.12 1.16 -0.86; C 0.52 -1.77 0.13; H(H) -0.85 -0.25 -1.98; C(X) -1.83 -0.17 -1.25; H -1.83 0.12 1.35; H -2.10 -0.90 -0.47; H 1.02 0.89 -1.92; H 2.14 0.87 -0.57; H 0.62 -2.16 -0.89; H -0.29 -2.33 0.61; H -2.19 0.83 -1.02; H 1.99 0.53 1.56; H -2.41 -0.54 -2.11; S(Y) 0.09 -0.41 -3.70; H -1.03 -0.06 -4.35; H 2.16 1.31 -4.50; H 2.27 -0.58 -4.69; H 0.60 -2.11 -6.04", "rates": {"25 °C": {"log10_prefactor_per_s": 13.4, "log10_rate_once_there_per_s": -13.6, "log10_rate_at_1_bar_per_s": -16.6, "its_range_over_the_methods": [-22.2, -15.9], "free_energy_of_reaction_eV": -0.75}, "400 °C": {"log10_prefactor_per_s": 12.9, "log10_rate_once_there_per_s": 0.9, "log10_rate_at_1_bar_per_s": -4.2, "its_range_over_the_methods": [-6.6, -3.8], "free_energy_of_reaction_eV": -0.69}, "900 °C": {"log10_prefactor_per_s": 12.7, "log10_rate_once_there_per_s": 5.8, "log10_rate_at_1_bar_per_s": 0.3, "its_range_over_the_methods": [-1.1, 0.5], "free_energy_of_reaction_eV": -0.6}}}, "doubts": ["Some of these results are doubtful; see the notes after them."], "notes_on_the_results": {"doubts": ["The path's stretches weren't all joined by saddles' own descents, so it may have a further hump."]}}, {"cell": 4, "atoms_M_and_X": [20, 84], "chosen_for": "being typical", "outcome": "The path has one saddle. The barrier counts from another minimum of the molecule's, which lies 0.56 eV under the path's start.", "over_the_free_gas_and_the_bare_film_eV": {"before the top": {"r²SCAN+rVV10": -0.23, "r²SCAN": 0.09, "rev-vdW-DF2": -0.18, "PBE0-D3(BJ)": -0.31}, "top": {"r²SCAN+rVV10": 2.03, "r²SCAN": 2.36, "rev-vdW-DF2": 2.02, "PBE0-D3(BJ)": 1.91}, "products": {"r²SCAN+rVV10": -0.83, "r²SCAN": -0.78, "rev-vdW-DF2": -0.81, "PBE0-D3(BJ)": -0.88}}, "barrier_eV": {"r²SCAN+rVV10": 2.26, "r²SCAN": 2.27, "rev-vdW-DF2": 2.2, "PBE0-D3(BJ)": 2.23}, "r²SCAN+rVV10": {"zero-point_energies_to_add_eV": {"before the top": 0.08, "top": 0.06, "products": 0.08}, "top's_imaginary_wavenumber_with_the_rest_of_the_film_held_per_cm": 282, "bare_film": {"M's_neighbours_Å": "N 1.71, N 1.74, C 1.84, C 1.86", "X's_neighbours_Å": "H 1.10, H 1.10, H 1.10, Si 1.86", "angles_at_X_from_M_degrees": [110, 111, 112], "distances_Å": {"M–X": 1.86}, "Bader_charges": {"M": 2.98, "X": -0.79}, "gap_at_Γ_eV": {"r²SCAN+rVV10": 3.81, "PBE0-D3(BJ)": 5.39}}, "before the top": {"distances_Å": {"M–X": 1.85, "M–Y": 4.73, "Y–H": 1.35, "X–H": 6.34}, "Bader_charges": {"M": 2.97, "X": -0.8, "Y": -0.02, "H": 0.05}, "Y's_neighbours_Å": "H 1.34, H 1.35", "gap_at_Γ_eV": {"r²SCAN+rVV10": 3.83, "PBE0-D3(BJ)": 5.41}}, "top": {"distances_Å": {"M–X": 2.24, "M–Y": 2.84, "Y–H": 1.97, "X–H": 1.21}, "Bader_charges": {"M": 2.92, "X": -0.5, "Y": -0.5, "H": 0.08}, "gap_at_Γ_eV": {"r²SCAN+rVV10": 3.7, "PBE0-D3(BJ)": 5.24}}, "products": {"distances_Å": {"M–Y": 2.14}, "Bader_charges": {"M": 2.94, "Y": -0.72}, "Y's_neighbours_Å": "H 1.35, Si 2.14", "gap_at_Γ_eV": {"r²SCAN+rVV10": 3.91, "PBE0-D3(BJ)": 5.48}}, "atoms_about_M_at_the_top_Å": "Si(M) 0.00 0.00 0.00; N -0.49 -0.32 1.58; N 1.37 -0.78 -0.62; H(H) 0.46 1.76 0.08; C -1.44 -0.70 -0.92; H -1.26 0.32 1.81; C(X) -0.56 2.12 -0.45; H 2.20 -0.68 -0.04; H -0.78 1.89 -1.49; H -1.45 2.11 0.20; S(Y) 2.20 1.51 0.97; Si -0.94 -2.61 -0.65; Si -0.85 -1.97 2.04; H 0.64 0.96 2.87; H 2.77 1.40 -0.23; H -0.14 3.13 -0.41; H 2.60 3.59 -0.86; H 1.51 3.60 2.47; H 3.00 1.74 3.27; H -0.87 4.77 0.35; H 4.67 1.60 1.11; H 3.12 3.82 1.73", "rates": {"25 °C": {"log10_prefactor_per_s": 12.6, "log10_rate_once_there_per_s": -25.6, "log10_rate_at_1_bar_per_s": -30.6, "its_range_over_the_methods": [-36.2, -28.7], "free_energy_of_reaction_eV": -0.71}, "400 °C": {"log10_prefactor_per_s": 12.4, "log10_rate_once_there_per_s": -4.6, "log10_rate_at_1_bar_per_s": -11.0, "its_range_over_the_methods": [-13.5, -10.1], "free_energy_of_reaction_eV": -0.65}, "900 °C": {"log10_prefactor_per_s": 12.3, "log10_rate_once_there_per_s": 2.6, "log10_rate_at_1_bar_per_s": -4.1, "its_range_over_the_methods": [-5.5, -3.6], "free_energy_of_reaction_eV": -0.55}}}}], "run_times": ["r²SCAN+rVV10 relaxation of the film alone, in VASP, 5 runs (140 atoms): 214 to 271 s each on 16 vCPUs (AMD EPYC, Intel Xeon).", "a search for the reaction's paths with the learned potential PET-MAD and D3(BJ), 5 runs (143 atoms): 2,372 to 4,257 s each on 8 vCPUs (AMD EPYC, Intel Xeon).", "r²SCAN+rVV10 search for the saddle and its two sides, in VASP, with the learned potential PET-MAD choosing the steps, 6 runs (143 atoms): 2,119 to 13,789 s each on 16 vCPUs (AMD EPYC, Intel Xeon).", "r²SCAN+rVV10 relaxation of the products, in VASP, with the learned potential PET-MAD choosing the steps, 12 runs (138 atoms): 154 to 658 s each on 16 vCPUs (AMD EPYC, Intel Xeon).", "single points in r²SCAN+rVV10, then rev-vdW-DF2, then r²SCAN, then PBE0-D3(BJ), in VASP, 23 runs (3 to 143 atoms): 166 to 1,327 s each on 16 vCPUs (AMD EPYC, Intel Xeon).", "r²SCAN+rVV10 vibrations of the reacting atoms, by finite differences, in VASP, 24 runs (138 to 143 atoms): 697 to 2,878 s each on 16 vCPUs (AMD EPYC, Intel Xeon).", "r²SCAN+rVV10 single points with no spin, opposed spins and as a triplet, in VASP, 12 runs (138 to 143 atoms): 475 to 1,322 s each on 16 vCPUs (AMD EPYC, Intel Xeon).", "r²SCAN+rVV10 relaxation of the film once the gas is taken out, in VASP, with the learned potential PET-MAD choosing the steps, 6 runs (140 atoms): 164 to 538 s each on 16 vCPUs (AMD EPYC, Intel Xeon).", "r²SCAN+rVV10 relaxation and vibrations of the free gas, in VASP, 2 runs (3 to 5 atoms): 383 to 632 s each on 16 vCPUs (AMD EPYC, Intel Xeon)."]}